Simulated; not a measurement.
{"formula": "ZnSe", "space_group": "P6_3mc", "property": "band gap", "method": {"name": "HSE06, without phonons or spin–orbit coupling, but for the values that name the coupling", "program": "dft", "known_error": "In our tests on 150 semiconductors to which it gave 1 to 4 eV, HSE06 missed the measured gap by 0.3 eV on average, and was up to about 1 eV too narrow in ionic ones."}, "notes": ["The change that spin–orbit coupling makes to the gap is from HSE06 made self-consistent with it.", "In our tests on 16 gaps under 4 eV, HSE06 with the coupling was 0.2 eV narrower than measured on average, and it can be 1 eV narrower in an ionic crystal.", "The remaining notes are on the crystal's structure and ground state.", "A crystal with this formula and space group has been made, but this one began from another, predicted structure, and needn't have the same arrangement of atoms."], "values": {"band_gap_eV": 2.44, "gap_type": "direct", "valence_top_at": "Γ", "conduction_bottom_at": "Γ", "least_direct_gap_eV": 2.44, "band_gap_with_spin_orbit_eV": 2.3, "least_direct_gap_with_spin_orbit_eV": 2.3}, "measured": ["Measured on ZnSe (zincblende, F-43m): band gap 2.7 eV (298 K).", "Measured on ZnSe (F-43m): band gap 2.7 eV (p-type).", "Measured on ZnSe (F-43m): band gap 2.8 eV (bulk).", "Measured on ZnSe (F-43m): band gap 2.82 eV.", "Measured on ZnSe (F-43m): band gap 2.6 eV (0 K)."], "structure": {"cell": {"a": 4.004, "c": 13.112}, "sites": [["Zn", "2a", 0, 0, 0], ["Zn", "2b", "1/3", "2/3", 0.2498], ["Se", "2a", 0, 0, 0.187], ["Se", "2b", "1/3", "2/3", 0.4374]], "relaxed_in": "r²SCAN", "starting_structure": "a calculated one from the Alexandria database"}, "ground_state": {"method": "r²SCAN", "program": "dft", "energy_above_hull_meV_per_atom": 0, "band_gap_eV": 1.89, "magnetic_order": "none"}, "run_times": {"this_property": ["HSE06 single point (8 atoms, 72 k-points): 15 s on 16 vCPUs (AMD EPYC).", "r²SCAN+SOC single point with band energies (8 atoms, 50 k-points, with a search for the band edges over many further k-points): 10 s on 16 vCPUs (AMD EPYC).", "HSE06+SOC single point (8 atoms, 72 k-points): 2.4 min on 16 vCPUs (AMD EPYC).", "Together these used 44 vCPU-minutes."]}}